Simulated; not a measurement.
{"formula": "Na3MnRh3S8", "space_group": "R-3m", "property": "relaxed structure and formation energy", "method": {"name": "r²SCAN", "program": "dft", "known_error": "On compounds other than oxides and halides in our tests, it missed measured formation enthalpies by 0.06 eV per atom and volumes by 1.6% on average. Its competing phases and elements may have used any of our builds. Put on one zero, their energies agreed within 0.13 meV per atom in nine of ten, but about one magnetic run in fifty ended in another state."}, "notes": ["A learned potential took the relaxation's first steps, and DFT finished it. No distortion of lower symmetry was looked for, except any that an order of spins or orbitals brings, so the crystal may be unstable against one.", "The hull is built from a list of measured and predicted phases of these elements, in the same method. Most of those were relaxed by a learned potential and then loosely by DFT, which in a few left the potential's cell as it was.", "In our tests the cohesive energies of 22 transition metals missed by 0.4 eV per atom on average, and a compound carries its elements' errors in proportion.", "A label such as S1 counts that element's sites, in the structure's order.", "Our list of phases has no other structure of this formula, so none was compared.", "Its gap is called direct or indirect in the zone of the magnetic cell, which is twice as large as the crystal's primitive cell and folds its bands.", "r²SCAN can choose the wrong magnetic order, or give one to a crystal that really has none."], "caution": "Some of these results are doubtful; see the notes after them.", "structure": {"cell": {"a": 7.082, "c": 19.375}, "sites": [["Na", "9d", 0.5, 0, 0.5], ["Mn", "3a", 0, 0, 0], ["Rh", "9e", 0.5, 0, 0], ["S", "6c", 0, 0, 0.2702], ["S", "18h", 0.1656, 0.8344, 0.0638]], "relaxed_in": "r²SCAN", "before_relaxation": {"source": "a calculated one from the Alexandria database", "space_group": "R-3m", "cell": {"a": 7.142, "c": 19.437}, "sites": [["Na", "9d", 0.5, 0, 0.5], ["Mn", "3a", 0, 0, 0], ["Rh", "9e", 0.5, 0, 0], ["S", "6c", 0, 0, 0.2709], ["S", "18h", 0.1648, 0.8352, 0.063]]}}, "values": {"formation_energy_eV_per_atom": -0.909, "energy_above_hull_meV_per_atom": 13, "cohesive_energy_eV_per_atom": 4.0, "band_gap_eV": 0.75, "gap_is_direct": true, "least_direct_gap_eV": 0.75, "density_g_per_cm3": 4.08, "volume_Å3_per_atom": 18.7, "magnetic_order": "antiferromagnetic", "kind_of_order_is_decided_in_this_method": true, "net_moment_μB_per_formula_unit": 0.0, "dimensions_of_bonding": 3, "is_polar": false, "nearest_neighbours_Å": {"Mn–S": 2.38, "Rh–S": 2.38, "Na–S": 2.85}, "neighbours": {"Na": "6 S (4 at 2.85 and 2 at 2.86 Å) [NaS₆ octahedron, angles 76 to 104°]", "Mn": "6 S at 2.38 Å [MnS₆ octahedron, angles 85 to 95°]", "Rh": "6 S (2 at 2.38 and 4 at 2.39 Å) [RhS₆ octahedron, angles 84 to 96°]", "S1": "3 Rh at 2.38 Å and 3 Na at 2.86 Å", "S2": "1 Mn at 2.38 Å, 2 Rh at 2.39 Å and 2 Na at 2.85 Å"}, "shortest_distances_of_other_pairs_Å": {"Na–Na": 3.54, "Mn–Rh": 3.54, "Rh–Rh": 3.54, "Na–Mn": 3.82, "Na–Rh": 3.82}, "lowest_mixture_of_other_formulas": [{"formula": "NaRhS2", "space_group": "P-3m1", "share_of_atoms": 0.533, "formation_energy_eV_per_atom": -0.941, "structure_is_from": "Alexandria"}, {"formula": "NaMnS2", "space_group": "Pmn2_1", "share_of_atoms": 0.267, "formation_energy_eV_per_atom": -1.146, "structure_is_by_analogy": true}, {"formula": "RhS2", "space_group": "Pnma", "share_of_atoms": 0.2, "formation_energy_eV_per_atom": -0.568, "structure_is_by_analogy": true}], "energy_above_that_mixture_meV_per_atom": 13}, "notes_on_the_results": {"notes": ["Through its 6 S, Na shares edges with 4 Na, 2 Mn and 4 Rh, and corners with 6 Rh. Through its 6 S, Mn shares edges with 6 Na and 6 Rh. Through its 6 S, Rh shares edges with 4 Na, 2 Mn and 4 Rh, and corners with 6 Na.", "The formation energy is relative to bcc Na, antiferromagnetic δ-Mn (lower in r²SCAN than its usual form), fcc Rh and orthorhombic S₈.", "A non-collinear magnetic order, of which none was calculated, is likely to be lower.", "Without a U, the gap in r²SCAN of a compound with moments on an open d shell can be several times too narrow."]}, "run_times": {"relaxation_and_ground_state": ["The learned potential PET-OMat, first guess at the structure, which DFT may not use (15 atoms): 12 s on 4 vCPUs (Intel Xeon).", "r²SCAN single point, 2 runs (15 atoms, spin-polarised): 9 s (4×4×4 k-mesh, light settings) and 10 s (50 k-points) on 4 vCPUs (AMD EPYC).", "r²SCAN single point, 6 runs (spin-polarised): from 11 s (30 atoms, 32 k-points, light settings) to 70 s (30 atoms, 100 k-points) on 16 vCPUs (Intel Xeon), summing to 2.5 min.", "r²SCAN relaxation (15 atoms, 4×4×4 k-mesh, spin-polarised, 6 steps): 13 s on 16 vCPUs (Intel Xeon).", "r²SCAN single point with band energies, 2 runs (30 atoms, 100 k-points, spin-polarised): 84 s (bands at 22 k-points) and 86 s (bands at 96 k-points) on 16 vCPUs (Intel Xeon).", "Together these used 92 vCPU-minutes."]}}